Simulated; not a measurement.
{"formula": "Np(PO4)Cl", "space_group": "C2/m", "property": "effective masses", "method": {"name": "r²SCAN without spin–orbit coupling or phonons, as the bare bands' conductivity masses, averaged over each edge's carriers at 300 K", "program": "The DFT code and BoltzTraP2 26.3.1"}, "notes": ["A carrier's mass is the harmonic mean over directions.", "The distance to the next band is the least at one k-point, among the states within 0.1 eV of the edge.", "The moments are held in their order, which a real crystal may have lost at 300 K. Another order, even of nearly the same energy, can halve or double a heavy mass.", "Values are capped at 50 mₑ. A heavier mass is only rough, and the interpolation's noise can make it far too light.", "In reality an actinide's 5f bands are much changed by spin–orbit coupling and by correlation, which are left out, so the figures for any edge that is made of them are only a rough guide.", "The remaining notes are on the crystal's structure and ground state.", "A partly filled 5f shell has several states in r²SCAN, and a calculation can end in one that is up to 0.1 eV per atom above the lowest, with another gap and another ranking of the magnetic orders.", "The ground state's moments on neptunium are the spins alone, without the orbital moments that spin–orbit coupling brings. The real moments on neptunium, and their order, may be quite different, or they may vanish.", "r²SCAN puts the filled 5f levels of neptunium too high and the empty ones too low, so the real gap may be much wider than r²SCAN's, as it was by 1.5 to 2 eV in our tests of three dioxides.", "r²SCAN can choose the wrong magnetic order, or give one to a crystal that really has none."], "caution": "Some of these results are doubtful; see the notes after them.", "values": {"electron_mass_mₑ": 23, "electron_masses_by_direction_mₑ": {"along b": 8.2, "at 7° from a": "over 50", "at 7° from the normal to the ab plane": "over 50"}, "electron_density_of_states_mass_mₑ": 14, "effective_density_of_conduction_states_at_300_K_per_cm3": 1.3e+21, "distance_to_the_next_conduction_band_of_its_spin_eV": 0.0, "hole_mass_mₑ": 9.0, "hole_masses_by_direction_mₑ": {"along b": 6.0, "at 9° from [101]": 7.9, "at 15° from [10−1]": 26}, "hole_density_of_states_mass_mₑ": 12, "effective_density_of_valence_states_at_300_K_per_cm3": 9.9e+20, "distance_to_the_next_valence_band_of_its_spin_eV": 0.0}, "structure": {"cell": {"a": 9.707, "b": 6.894, "c": 6.484, "beta": 104.13}, "sites": [["Np", "4i", 0.2358, 0, 0.1525], ["P", "4i", 0.365, 0, 0.7372], ["O", "4i", 0.288, 0, 0.5025], ["O", "4i", 0.4755, 0, 0.2331], ["O", "8j", 0.1853, 0.325, 0.1469], ["Cl", "4i", 0.0217, 0, 0.7618]], "relaxed_in": "r²SCAN", "starting_structure": "a calculated one from the Alexandria database"}, "ground_state": {"method": "r²SCAN", "program": "dft", "energy_above_hull_meV_per_atom": 0, "magnetic_order": "antiferromagnetic"}, "notes_on_the_results": {"notes": ["Electrons: 8.24 mₑ along b, 160 at 7° from a and 790 at 7° from the normal to the ab plane, with a harmonic mean of 23.3. Their density-of-states mass, with all bands and valleys, is 13.8 mₑ. At the edge's own wavevector, the next band of its spin lies 0.10 eV higher. Among the states within 0.1 eV of the edge, that vertical distance falls to zero.", "The gap of these bands, 1.47 eV, is well under HSE06's, 3.40, so their edges may be other states than the real ones, or have other shapes.", "The magnetic cell is twice as large as the crystal's primitive cell. That folds the bands, so the next band can be the same one, brought from another wavevector."], "on_the_method": {"known_error": "We have no test on magnets or on bands as narrow as its electrons' and holes', whose masses depend strongly on the functional, and whose real carriers often hop as small polarons."}}, "run_times": {"this_property": ["r²SCAN single point with band energies, 5 runs (28 atoms, 96 k-points, spin-polarised): from 66 s (bands at 44 k-points) to 3.9 min (bands at 320 k-points) on 16 vCPUs (Intel Xeon), summing to 12 min.", "BoltzTraP2, band interpolation and Boltzmann transport (28 atoms, 24 bands, 186 irreducible k-points): 8 s on 4 vCPUs (Intel Xeon).", "Together these used 3.3 vCPU-hours."]}}